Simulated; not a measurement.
{"formula": "BaSrNp2O6", "space_group": "Cmmm", "property": "Bader charges", "method": {"name": "r²SCAN+U (U = 1 eV on Np), with Bader's analysis of the density", "program": "our DFT code", "known_error": "In our tests on over 100 crystals, our DFT code's and VASP's mean charges of an element differed by 0.01 e in the median, and by about 0.3 e at most, in perchlorates, where our DFT code's match a calculation with all the electrons."}, "notes": ["A Bader charge is not an oxidation state: in a salt it's usually smaller, and in an alloy it also counts how the atoms share the space.", "Our own script averages the atoms' charges, and gives any maximum of the density on a bond between two like atoms of a non-metal or metalloid to those atoms.", "The values leave out spin–orbit coupling.", "The remaining notes are on the crystal's structure and ground state.", "The ground state's moments on neptunium are the spins alone, without the orbital moments that spin–orbit coupling brings. The real moments on neptunium, and their order, may be quite different, or they may vanish.", "With spin–orbit coupling a gap in r²SCAN+U is usually too narrow, so it needn't be nearer the real one than the gap without.", "r²SCAN+U can choose the wrong magnetic order, or give one to a crystal that really has none."], "values": {"mean_charges_e": {"Ba": 1.57, "Sr": 1.64, "Np": 2.46, "O": -1.36}, "mean_basin_volumes_Å3": {"Ba": 24.0, "Sr": 18.8, "Np": 16.2, "O": 15.3}}, "structure": {"cell": {"a": 8.627, "b": 8.691, "c": 4.46}, "sites": [["Ba", "2a", 0, 0, 0], ["Sr", "2b", 0.5, 0, 0], ["Np", "4f", 0.25, 0.25, 0.5], ["O", "4e", 0.25, 0.25, 0], ["O", "4h", 0.3199, 0, 0.5], ["O", "4j", 0, 0.1853, 0.5]], "relaxed_in": "r²SCAN+U (U = 1 eV on Np)", "starting_structure": "a calculated one, made by putting other elements into a structure from the Materials Project or the Crystallography Open Database and relaxing it with the learned potential PET-OMat"}, "ground_state": {"method": "r²SCAN+U", "program": "our DFT code", "energy_above_hull_meV_per_atom": 52, "magnetic_order": "antiferromagnetic"}, "run_times": {"this_property": ["Our DFT code, r²SCAN+U single point with Bader charges (20 atoms, 108 k-points, spin-polarised): 36 s on 16 vCPUs (Intel Xeon)."]}}